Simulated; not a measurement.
{"material": "amorphous SiO₂/largely crystalline HfO₂ with an oxide layer of Ta, at 10.9×10¹⁴ cations/cm²", "family": "thinner and thicker dipole layers between amorphous silica and largely crystalline hafnia", "design": {"dopant": "Ta", "codopant": null, "share": 50, "cations": 12}, "added_cations_1e14_per_cm2": {"Ta": 10.88}, "method": "Learned potentials made this structure. NEP89 quenched the two films, and PET-MAD relaxed them, and then, with every mass set to 25 u, melted the middle of the stack at 5000 K, held it at 3200 K for 4.5 ps, cooled it to 1400 K in 9 ps and then to 100 K, and relaxed it. r²SCAN at 500 eV (PAW, Γ point, dipole correction) then relaxed it for up to 12 steps, towards 0.12 eV/Å. Atoms tagged 0 stayed where the potentials put them, and those tagged 2 moved as one body. The undoped stacks' and crystalline oxides' values were calculated beforehand in the DFT code, with the same PAW files. A threshold shift is the vacuum step of a blank, which is the same stack with a layer of HfO₂, less this stack's. The blank's layer has as many cations as this one. What HSE06 adds to the blank is taken from a blank with eight. No cell was tested for whether bonds still join the silica to the hafnia.", "check_against_measurements": "At this dose the method failed its check. With La, Al and Y, mean shifts from the blank were 0.37 V off, where predicting no shift gives 0.29, though the three came out in the measured order. From the stack with no layer, which wasn't the check's zero, they were 0.20 V off. The measured values were interpolated or scaled from other doses, and the other elements and quantities are unchecked at this one. Measured with Ta alone, in other stacks: about +0.1 V from a cap of unknown dose (Sato et al., VLSI Symposium 2008).", "limits": "There is no silicon channel, gate metal or fixed charge, and the layer was put at the interface by hand. The potentials have no explicit long-range electrostatics. PET-MAD's energies favour large dipoles more than r²SCAN's do, so it probably exaggerates differences between layers. The slab's free faces can set its gap. The melt's height is fixed by an assumed volume for each oxide, which the added thickness mostly repeats.", "note": "This is one small glass. Its step scatters from glass to glass by 0.6 to 1.2 V, depending on the layer, so only the mean of many is a prediction. A state's shares are as the DFT code divides it among the atoms, and another division would give other shares.", "zero_of_the_shifts": "The blank only adds HfO₂ to HfO₂, which should shift nothing, yet its vacuum step lies 0.41 ± 0.05 V from that of the stack with no layer, for an unknown cause. So the zero of these shifts is unsure by about that much, and those from the blank were mostly more negative than the measured ones. This layer's mean shift is negative from the blank and positive from the stack with no layer, so the calculation doesn't show which way it moves a threshold.", "threshold_shift_of_all_cells_V": {"mean": -0.365, "standard_error": 0.061, "cells": 128, "mean_from_the_stack_with_no_layer": 0.045}, "r2SCAN": {"vacuum_step_hafnia_less_silica_eV": -0.705, "slab_gap_eV": 3.57, "highest_filled_state_shares": {"O": 0.94, "Si": 0.0, "Hf": 0.04, "Ta": 0.01}, "lowest_empty_state_shares": {"O": 0.33, "Si": 0.01, "Hf": 0.02, "Ta": 0.65}, "threshold_shift_V": -0.363, "largest_force_left_eV_per_angstrom": 0.103, "dopants": {"Ta": {"effective_coordination_number": 4.9, "oxygen_bond_angstrom": 1.922, "share_of_its_oxygens_on_Si": 0.26, "share_of_its_oxygens_on_Hf": 0.48}}, "Si_O_Si_bridges": 42, "oxygens_on_one_Si": 12, "O_O_bonds": 0}, "structure_from_the_learned_potentials": {"cell_angstrom": [10.5, 10.5, 31.0], "elements": "O O Si O Si O Si O O O O Si O Si O O Si O O O O O O Si O O O O Si O O O Si Si Si O O Si O O Si O Si O O Si Si O O Si O Si Si O Si Si O O O O O O O O O O O Si O O Si Si Hf O O Hf O Hf Hf O O O O O O Hf O Hf O O O O O Hf Hf O Hf Hf O O Hf Hf O O Hf Hf Hf O O Hf O Hf O O O O O O Hf Hf O O O Hf O Hf O O O O O O O O O O O O Hf O O O Hf Hf O Ta Ta O O Ta O O Ta O Ta O O Ta O O O Ta O O Ta O O O Ta O Ta O Ta O Ta O O O O O O O O O O O", "tags": "111000110001001010101111110011110111101001001100010100001011100110110101222222112212222211212222122111211211212111222212121211211121111121121121111111111111111111111111111111111111111111", "positions_angstrom": [[7.268, 2.648, 10.188], [3.279, 5.083, 9.949], [9.628, 7.85, 10.374], [10.055, 2.446, 8.831], [4.059, 4.326, 5.881], [10.076, 6.903, 7.672], [3.017, 6.122, 11.135], [8.501, 1.772, 12.358], [9.13, 8.247, 5.794], [6.52, 6.773, 7.635], [8.006, 0.011, 5.726], [4.213, 8.543, 10.14], [5.602, 4.932, 5.815], [1.937, 6.441, 5.573], [0.593, 7.789, 9.583], [5.473, 0.71, 6.463], [0.116, 5.356, 11.531], [7.048, 4.171, 7.867], [6.86, 5.627, 12.833], [9.766, 10.467, 7.579], [8.887, 0.534, 10.079], [5.604, 7.841, 9.755], [3.787, 9.532, 8.931], [3.288, 0.552, 9.25], [4.892, 3.217, 9.03], [9.807, 8.899, 11.602], [3.003, 5.303, 5.035], [2.064, 6.485, 7.198], [7.789, 1.317, 10.967], [5.763, 4.777, 15.798], [2.148, 3.004, 9.2], [7.849, 5.619, 18.202], [3.913, 1.186, 6.307], [5.613, 5.095, 11.952], [6.399, 3.731, 9.334], [4.446, 9.309, 11.539], [1.624, 5.854, 11.928], [9.46, 9.825, 6.089], [6.187, 4.928, 10.437], [7.665, 1.368, 7.92], [1.809, 9.397, 5.83], [8.239, 7.95, 9.504], [6.841, 5.403, 6.812], [6.835, 9.361, 7.839], [6.654, 0.248, 11.29], [0.653, 3.02, 9.835], [6.793, 7.977, 8.694], [0.389, 10.054, 5.305], [3.007, 0.001, 5.598], [5.067, 0.296, 11.584], [3.948, 2.685, 5.588], [3.45, 3.931, 8.857], [1.074, 7.456, 8.033], [0.328, 6.162, 5.268], [9.141, 1.09, 8.595], [9.542, 6.713, 6.146], [2.682, 1.91, 12.42], [3.537, 4.511, 7.361], [4.416, 1.104, 10.312], [5.305, 2.303, 15.105], [0.26, 4.538, 10.152], [3.166, 1.264, 7.753], [1.465, 8.93, 7.393], [0.484, 2.219, 11.244], [2.994, 7.541, 10.386], [2.218, 7.992, 5.068], [8.662, 8.004, 13.753], [6.419, 3.295, 15.666], [8.254, 5.712, 6.032], [1.962, 0.437, 10.217], [6.946, 0.243, 6.969], [1.537, 1.05, 11.697], [9.89, 8.854, 25.528], [2.886, 2.356, 23.959], [8.135, 4.76, 25.955], [8.139, 0.946, 24.44], [9.884, 2.358, 23.956], [4.637, 0.946, 24.443], [4.877, 4.636, 19.895], [8.142, 8.827, 21.433], [2.886, 7.604, 23.943], [1.138, 9.998, 25.96], [8.074, 6.406, 22.259], [8.141, 10.002, 25.961], [9.888, 5.077, 24.14], [6.388, 8.855, 25.532], [6.386, 10.331, 24.15], [1.14, 6.192, 24.423], [0.091, 8.9, 20.552], [8.261, 1.098, 22.147], [4.634, 10.002, 25.965], [0.874, 3.7, 21.36], [9.893, 7.604, 23.94], [2.888, 3.61, 25.541], [6.387, 3.613, 25.536], [8.136, 2.316, 25.912], [2.848, 2.807, 21.833], [9.886, 3.61, 25.538], [9.889, 10.331, 24.144], [4.689, 8.898, 22.157], [4.362, 10.398, 20.833], [8.187, 5.11, 20.253], [4.639, 2.314, 25.916], [4.869, 3.559, 21.736], [6.319, 7.682, 21.683], [1.138, 0.945, 24.438], [9.995, 2.31, 21.848], [2.672, 9.186, 20.774], [1.138, 7.556, 25.898], [9.778, 7.538, 21.859], [1.138, 4.754, 25.956], [1.093, 5.022, 19.717], [2.108, 6.968, 19.887], [4.638, 3.013, 18.642], [6.388, 5.078, 24.135], [8.141, 7.562, 25.894], [6.383, 2.357, 23.956], [2.89, 5.074, 24.142], [2.984, 7.488, 21.839], [8.139, 6.195, 24.421], [7.733, 0.588, 18.718], [4.639, 4.759, 25.957], [6.329, 6.108, 20.352], [2.888, 8.853, 25.531], [1.194, 1.359, 22.411], [8.912, 10.07, 19.983], [1.134, 2.311, 25.913], [4.603, 6.39, 22.234], [5.005, 3.73, 12.616], [8.192, 8.616, 18.637], [6.39, 7.607, 23.942], [2.862, 1.6, 20.258], [1.617, 3.336, 18.353], [5.975, 1.177, 20.443], [5.247, 0.361, 18.019], [6.779, 3.5, 19.862], [4.641, 7.561, 25.894], [6.093, 7.264, 15.136], [6.606, 2.499, 21.816], [2.888, 10.329, 24.147], [1.167, 6.71, 22.372], [4.417, 1.137, 22.383], [4.638, 6.193, 24.421], [1.114, 3.046, 16.095], [4.878, 0.842, 13.068], [1.311, 6.834, 16.01], [1.53, 8.723, 19.161], [4.341, 6.107, 12.071], [7.433, 9.485, 16.423], [4.871, 6.346, 16.533], [0.875, 5.104, 15.505], [7.646, 3.265, 14.563], [6.377, 9.323, 18.111], [8.486, 5.577, 15.475], [7.558, 6.611, 14.298], [0.964, 7.831, 14.303], [9.858, 9.955, 15.129], [6.171, 1.982, 18.591], [0.091, 2.272, 14.435], [5.251, 8.025, 17.397], [5.823, 8.984, 19.964], [9.387, 5.12, 17.3], [9.819, 7.496, 16.455], [0.626, 5.884, 17.83], [10.324, 9.069, 13.487], [8.362, 3.665, 21.758], [9.681, 4.185, 19.112], [4.433, 5.636, 18.162], [4.039, 2.479, 13.666], [9.938, 6.192, 20.438], [1.404, 1.483, 18.848], [2.764, 3.03, 14.918], [9.194, 2.994, 13.577], [10.363, 9.778, 18.278], [9.239, 9.2, 16.821], [9.911, 4.508, 12.736], [9.519, 6.466, 11.226], [0.947, 10.476, 12.758], [1.83, 8.083, 17.383], [2.416, 10.316, 18.672], [6.999, 2.748, 17.055], [1.111, 1.288, 17.01], [2.965, 4.545, 20.519], [10.313, 1.28, 19.992], [9.668, 3.432, 16.614], [3.209, 6.522, 15.715]]}, "structure_after_r2SCAN": {"cell_angstrom": [10.5, 10.5, 31.0], "elements": "O O Si O Si O Si O O O O Si O Si O O Si O O O O O O Si O O O O Si O O O Si Si Si O O Si O O Si O Si O O Si Si O O Si O Si Si O Si Si O O O O O O O O O O O Si O O Si Si Hf O O Hf O Hf Hf O O O O O O Hf O Hf O O O O O Hf Hf O Hf Hf O O Hf Hf O O Hf Hf Hf O O Hf O Hf O O O O O O Hf Hf O O O Hf O Hf O O O O O O O O O O O O Hf O O O Hf Hf O Ta Ta O O Ta O O Ta O Ta O O Ta O O O Ta O O Ta O O O Ta O Ta O Ta O Ta O O O O O O O O O O O", "tags": "111000110001001010101111110011110111101001001100010100001011100110110101222222112212222211212222122111211211212111222212121211211121111121121121111111111111111111111111111111111111111111", "positions_angstrom": [[7.269, 2.683, 10.218], [3.315, 5.159, 9.912], [9.661, 7.966, 10.352], [10.055, 2.446, 8.831], [4.059, 4.326, 5.881], [10.076, 6.903, 7.672], [3.048, 6.169, 11.117], [8.582, 1.749, 12.354], [9.13, 8.247, 5.794], [6.52, 6.773, 7.635], [8.006, 0.011, 5.726], [4.236, 8.589, 10.168], [5.602, 4.932, 5.815], [1.937, 6.441, 5.573], [0.621, 7.799, 9.567], [5.473, 0.71, 6.463], [0.134, 5.469, 11.441], [7.048, 4.171, 7.867], [6.936, 5.912, 12.672], [9.766, 10.467, 7.579], [8.854, 0.547, 10.067], [5.614, 7.87, 9.769], [3.8, 9.557, 8.948], [3.334, 0.584, 9.25], [4.895, 3.246, 9.063], [9.941, 9.093, 11.475], [3.003, 5.303, 5.035], [2.064, 6.485, 7.198], [7.802, 1.346, 10.991], [5.958, 5.268, 15.454], [2.124, 3.097, 9.15], [8.096, 6.133, 18.019], [3.913, 1.186, 6.307], [5.722, 5.248, 11.86], [6.411, 3.76, 9.337], [4.47, 9.352, 11.57], [1.649, 5.878, 11.874], [9.46, 9.825, 6.089], [6.254, 5.042, 10.336], [7.665, 1.368, 7.92], [1.809, 9.397, 5.83], [8.253, 8.001, 9.493], [6.841, 5.403, 6.812], [6.835, 9.361, 7.839], [6.67, 0.294, 11.373], [0.632, 3.135, 9.778], [6.793, 7.977, 8.694], [0.389, 10.054, 5.305], [3.007, 0.001, 5.598], [5.08, 0.342, 11.629], [3.948, 2.685, 5.588], [3.462, 3.973, 8.864], [1.074, 7.456, 8.033], [0.328, 6.162, 5.268], [9.141, 1.09, 8.595], [9.542, 6.713, 6.146], [2.813, 2.208, 12.237], [3.537, 4.511, 7.361], [4.482, 1.108, 10.303], [5.442, 2.697, 15.017], [0.218, 4.664, 10.041], [3.166, 1.264, 7.753], [1.465, 8.93, 7.393], [0.509, 2.389, 11.223], [3.008, 7.601, 10.407], [2.218, 7.992, 5.068], [8.814, 8.24, 13.607], [6.561, 3.755, 15.467], [8.254, 5.712, 6.032], [1.997, 0.582, 10.183], [6.946, 0.243, 6.969], [1.651, 1.288, 11.634], [10.134, 9.394, 25.299], [3.13, 2.896, 23.73], [8.379, 5.3, 25.726], [8.382, 1.486, 24.21], [10.128, 2.899, 23.727], [4.881, 1.486, 24.214], [5.13, 5.176, 19.712], [8.341, 9.36, 21.246], [3.13, 8.144, 23.714], [1.382, 10.538, 25.731], [8.321, 6.935, 22.027], [8.385, 10.543, 25.732], [10.132, 5.617, 23.911], [6.632, 9.395, 25.303], [6.63, 10.871, 23.921], [1.383, 6.732, 24.194], [0.275, 9.478, 20.363], [8.544, 1.584, 21.759], [4.878, 10.542, 25.736], [1.131, 4.255, 21.18], [10.137, 8.145, 23.711], [3.132, 4.15, 25.312], [6.631, 4.153, 25.307], [8.379, 2.857, 25.683], [3.089, 3.36, 21.639], [10.13, 4.151, 25.309], [10.133, 10.871, 23.915], [4.916, 9.424, 21.942], [4.533, 10.911, 20.63], [8.427, 5.645, 20.071], [4.883, 2.855, 25.687], [5.114, 4.085, 21.527], [6.547, 8.231, 21.459], [1.382, 1.485, 24.209], [10.251, 2.87, 21.618], [2.807, 9.742, 20.685], [1.382, 8.096, 25.669], [10.007, 8.082, 21.637], [1.382, 5.294, 25.727], [1.332, 5.572, 19.542], [2.35, 7.534, 19.664], [4.839, 3.539, 18.478], [6.632, 5.618, 23.906], [8.384, 8.102, 25.665], [6.627, 2.897, 23.727], [3.133, 5.615, 23.913], [3.214, 8.009, 21.623], [8.382, 6.735, 24.192], [7.934, 1.126, 18.53], [4.883, 5.299, 25.728], [6.57, 6.653, 20.134], [3.131, 9.393, 25.302], [1.434, 1.907, 22.187], [9.098, 10.685, 19.862], [1.377, 2.852, 25.684], [4.849, 6.916, 22.013], [5.246, 3.816, 12.475], [8.381, 9.162, 18.489], [6.634, 8.148, 23.713], [3.116, 2.146, 20.068], [1.844, 3.848, 18.173], [6.144, 1.706, 20.22], [5.475, 0.914, 17.732], [7.019, 4.025, 19.668], [4.885, 8.101, 25.665], [6.328, 7.759, 14.968], [6.833, 3.012, 21.584], [3.132, 10.869, 23.918], [1.396, 7.225, 22.135], [4.645, 1.667, 22.165], [4.882, 6.734, 24.192], [1.271, 3.461, 15.918], [4.835, 0.93, 13.097], [1.532, 7.259, 15.882], [1.729, 9.283, 18.99], [4.375, 6.15, 12.042], [7.654, 9.945, 16.248], [5.103, 6.864, 16.314], [1.092, 5.516, 15.373], [7.773, 3.57, 14.364], [6.57, 9.864, 17.892], [8.653, 5.892, 15.312], [7.682, 6.882, 14.136], [1.136, 8.137, 14.154], [10.002, 10.246, 14.978], [6.371, 2.514, 18.388], [0.218, 2.492, 14.398], [5.438, 8.54, 17.203], [6.004, 9.532, 19.745], [9.62, 5.604, 17.115], [9.948, 7.804, 16.368], [0.906, 6.332, 17.656], [10.449, 9.328, 13.373], [8.586, 4.188, 21.579], [9.923, 4.704, 18.959], [4.743, 6.105, 17.926], [4.183, 2.689, 13.56], [10.175, 6.76, 20.198], [1.688, 2.022, 18.677], [2.895, 3.403, 14.679], [9.306, 3.078, 13.46], [10.584, 10.282, 18.08], [9.43, 9.552, 16.724], [9.938, 4.598, 12.616], [9.553, 6.614, 11.248], [1.106, 10.716, 12.698], [1.954, 8.604, 17.185], [2.722, 10.802, 18.531], [7.188, 3.349, 16.879], [1.467, 1.728, 16.847], [3.212, 5.121, 20.324], [10.583, 1.826, 19.77], [9.885, 3.869, 16.496], [3.418, 7.002, 15.553]]}, "run_times": ["melt and quench of 2 cells with the learned potential PET-MAD, 64 runs (186 atoms): 2,757 to 5,511 s each on 4 vCPUs (AMD EPYC, Intel Xeon).", "r²SCAN relaxation, 128 runs (186 atoms): 140 to 1,916 s each on 16 vCPUs (AMD EPYC, Intel Xeon).", "HSE06 single point, 4 runs (186 atoms): 699 to 1,373 s each on 16 vCPUs (AMD EPYC, Intel Xeon)."]}